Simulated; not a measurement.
{"formula": "Ca2LaAgTe4", "space_group": "P2/m", "property": "band gap under pressure", "method": {"name": "r²SCAN+rVV10, from cells of slightly less and more volume with the shape and atoms relaxed, at 0 K", "program": "dft", "known_error": "In our tests of r²SCAN on nine mostly stiff crystals without moments, the gap's dE/d ln V was on average 1.0 eV from the measured one and its dE/dP 7 meV per GPa, though a soft crystal's error per GPa can be many times that."}, "notes": ["The slopes leave out spin–orbit coupling, which can change them.", "The remaining notes are on the crystal's structure and ground state.", "r²SCAN+rVV10 puts Cu's and Ag's filled d levels too high, so such a compound's gap is typically 0.6 to 1.1 eV too narrow, and can close."], "values": {"gap_slope_with_pressure_meV_per_GPa": -59.0, "gap_slope_with_log_volume_eV": 2.68, "least_direct_gap_slope_with_log_volume_eV": 2.5, "hydrostatic_bulk_modulus_GPa": 45.5}, "structure": {"cell": {"a": 7.672, "b": 4.517, "c": 7.808, "beta": 109.72}, "sites": [["Ag", "1a", 0, 0, 0], ["Ca", "1f", 0, 0.5, 0.5], ["Ca", "1g", 0.5, 0, 0.5], ["La", "1e", 0.5, 0.5, 0], ["Te", "2m", 0.2451, 0, 0.746], ["Te", "2n", 0.2413, 0.5, 0.2444]], "relaxed_in": "r²SCAN+rVV10", "starting_structure": "a calculated one from the Alexandria database"}, "ground_state": {"method": "r²SCAN+rVV10", "program": "dft", "energy_above_hull_meV_per_atom": 94, "band_gap_eV": 0.91, "band_gap_with_spin_orbit_eV": 0.85, "magnetic_order": "none"}, "notes_on_the_results": {"notes": ["With 2% less and more volume (steps of 0.02 in ln V), and the shape and atoms relaxed, the pressure changes by +0.95 and −0.87 GPa, which is a bulk modulus of 45.5 GPa. Each 1% of volume changes a by 0.37%, b by 0.33% and c by 0.29%, and the angles too.", "The r²SCAN+rVV10 gap changes by −54 meV when squeezed and by +53 meV when stretched, so dE/d ln V is 2.68 eV and dE/dP is −59.0 meV per GPa.", "The least direct gap changes by −51 meV when squeezed and by +49 meV when stretched, so its dE/d ln V is 2.50 eV and its dE/dP is −55.0 meV per GPa."]}, "run_times": {"this_property": ["r²SCAN+rVV10 relaxation in a fixed cell, 7 runs (8 atoms, 144 k-points): from 10 s (1 step) to 17 s (3 steps) on 16 vCPUs (AMD EPYC), summing to 87 s.", "r²SCAN+rVV10 single point with band energies, 2 runs (8 atoms, 96 k-points, bands at 48 k-points): 8 to 9 s each on 16 vCPUs (AMD EPYC).", "r²SCAN+rVV10 single point with band energies (8 atoms, 36 k-points, bands at 48 k-points): 15 s on 4 vCPUs (AMD EPYC).", "Together these used 29 vCPU-minutes."]}}